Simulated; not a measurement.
{"formula": "LiMnVF6", "space_group": "P4_2nm", "property": "orbital make-up of the electronic states", "method": {"name": "r²SCAN+U (U = 1.7 eV on Mn and 1 eV on V), with Löwdin's projections of the states", "program": "our DFT code", "known_error": "In our tests on eleven compounds of Cr to Ni, VASP's U, which acts on other orbitals than our DFT code's, gave the d states 1 to 9 points more of the valence edge, in one made the lowest empty state another band's, and moved the d states' centre up by up to 0.4 eV and the anion's p down by up to 0.6 in the five where those were compared, while another choice of orbitals often changes a share by 10 to 60% of itself."}, "notes": ["Our DFT code projects the states on free atoms' orbitals, made orthogonal by Löwdin's method, and our own script averages over energy, so counts and shares are approximate.", "A shell's centre is the mean energy of the middle 80% of its filled states, over all its element's atoms, and its marks are the means around their 10% and 90% points. Its count includes its share of the bonds, so a formally empty shell has one too.", "What a shell has below the lowest energy that is counted, as in the 2s bands of N, O and F, is left out, so its count can be short.", "Energies are from the valence-band top, and states are counted down to −12 eV. A shell may have gaps between its marks, so its centre is a mean and needn't be a level. Weight in a distant band can pull a mark far out, and the centre too.", "The U lowers the filled states of the shell that it acts on and raises the empty ones, so these figures depend on its size.", "The shares of the highest filled and the lowest empty state are means over any states that are degenerate with them. Those within 0.3 eV can differ, since a flatter band nearby can outweigh that state.", "The rest of the states lies in shells that aren't named, such as most elements' outer s, or in no orbital, as between the atoms. Most metals' empty p shells aren't projected on, so their neighbours' counts and shares take in part of that weight.", "The remaining notes are on the crystal's structure and ground state.", "A real form can lie above another if it is made at high pressure or temperature. DFT can also misrank two forms, as r²SCAN puts rutile above anatase, and hcp Co above bcc.", "In our tests on five chlorides and bromides, the gap in r²SCAN with a U was up to 1.5 eV too narrow. We have tested no fluoride, whose gap may be several eV too narrow.", "r²SCAN+U can choose the wrong magnetic order, or give one to a crystal that really has none."], "caution": "The crystal's structure or ground state is in some doubt; see the notes after the results.", "values": {"filled_shells": {"Mn 3d": {"electrons_per_atom": 5.1, "centre_eV": -1.99, "lower_mark_eV": -5.5, "upper_mark_eV": -0.5}, "V 3d": {"electrons_per_atom": 2.9, "centre_eV": -2.31, "lower_mark_eV": -6.1, "upper_mark_eV": -0.1}, "F 2p": {"electrons_per_atom": 5.7, "centre_eV": -4.8, "lower_mark_eV": -6.2, "upper_mark_eV": -3.5}}, "shares_within_0.3_eV_of_the_valence_band_top_percent": {"V 3d": 68, "F 2p": 19, "Mn 3d": 11, "the rest": 2}, "shares_within_0.3_eV_of_the_conduction_band_bottom_percent": {"V 3d": 88, "F 2p": 10, "the rest": 1}, "shares_of_the_highest_filled_state_percent": {"V 3d": 79, "F 2p": 20, "Mn 3d": 1, "the rest": 1}, "shares_of_the_lowest_empty_state_percent": {"V 3d": 88, "F 2p": 10, "the rest": 2}}, "structure": {"cell": {"a": 4.722, "c": 9.406}, "sites": [["Li", "2a", 0, 0, 0], ["Mn", "2a", 0, 0, 0.3339], ["V", "2a", 0, 0, 0.6676], ["F", "4c", 0.1885, 0.1885, 0.8272], ["F", "4c", 0.1965, 0.1965, 0.5128], ["F", "4c", 0.2107, 0.2107, 0.1648]], "relaxed_in": "r²SCAN+U (U = 1.7 eV on Mn and 1 eV on V)", "starting_structure": "a measured one from the Crystallography Open Database"}, "ground_state": {"method": "r²SCAN+U", "program": "our DFT code", "energy_above_hull_meV_per_atom": 8, "magnetic_order": "antiferromagnetic"}, "notes_on_the_results": {"notes": ["The remaining notes are on the crystal's structure and ground state.", "The crystal lies 8 meV per atom above another structure of this formula, a measured one (COD 4030184) in space group P321.", "The electrons with a U may settle in several states, and this is the lowest that a search found in this cell."]}, "run_times": {"this_property": ["Our DFT code, r²SCAN+U single point with density of states (18 atoms, 108 k-points, 864-point k-mesh for the density of states, spin-polarised): 77 s on 16 vCPUs (AMD EPYC)."]}}